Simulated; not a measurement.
{"subject": "Diffusion of Al along the coincidence interface of Cu(111) with Ti-terminated TiN(111)", "series": ["Solutes and the host's own atoms diffusing along the coincidence interface of Cu(111) with Ti-terminated TiN(111), in which the moving element changes", "Diffusion of Al along interfaces of Cu (fcc), in which the liner or cap changes"], "method": "Plane-wave PAW r²SCAN, at a cutoff of 510 eV, with no spin–orbit coupling, zero-point energy, tunnelling or entropy. The periodic cell has 147 sites and one defect, 8.8 Å from its images. Its size is fixed, as are the atoms at its second interface, 14.7 Å away through the Cu and 9.6 Å on the other side. The perfect crystal's cell has 108 sites, and meshes that are about as dense. A learned potential proposed the defect's forms and the hops between them, some of several atoms at once, from 4.5 Å into the Cu, where heights are negative, to 1.0 Å beyond the interface. The guest wasn't tried on the sites of the TiN or inside that, where it may lie lower. An optimiser of ours then relaxed on r²SCAN's forces the forms that might be lowest, and the forms and saddles of the lowest routes, aiming at 0.03 eV/Å, on 6 k-points and with a Gaussian smearing of 0.25 eV. Those runs had no spin. Hops in which atoms pass from site to site in a ring round the cell were left out. Each relaxed hop was traced from end to end, in steps that move no atom by more than about 1 Å, so a short one may have no points but its ends and its top. No frequencies were calculated. Each energy is a single point on 35 k-points, with a search for lower electronic states, extrapolated from a smearing of 0.15 eV. There the program solves a few k-points and interpolates to the rest, and the search's trials take a coarser mesh. The other methods are such single points on r²SCAN's deciding structures, on 35 k-points, scaled to their own volume of Cu: PBEsol (480 eV, lengths × 0.9964) and RPBE (480 eV, lengths × 1.0269). Lengths, charges and moments are r²SCAN's. A route is a chain of hops that carries Al on without end, at least partly along the named direction, and its migration barrier is its highest point over that defect's lowest form. A guest and its vacancy or extra atom travel together, within about half the cell's width, so routes on which they part are left out. Each activation energy counts from the lowest state in its own cell, so where the interface binds the mover it can have a higher one than the crystal and still carry more. An activation energy adds the cost of forming that defect from the lowest state of Al in the same cell, with the host's atoms taken from or given to the perfect crystal.", "known_errors": "In random cases without a gap, a second search, twice as hard and on another potential, changed the easiest direction's value by 0.03 eV on average (2% of the mean value), and by over 0.1 eV in 4 of 32, and the other direction's by 0.02 eV on average (1% of the mean value), and by over 0.1 eV in 3 of 32. In tests, mostly of metals' grain boundaries, a new search in a cell of about twice the area changed the easiest direction's value by 0.15 eV on average (8% of the mean value), and by over 0.1 eV in 7 of 12, and the other direction's by 0.13 eV on average (6% of the mean value), and by over 0.1 eV in 3 of 11. One ordered boundary or interface at 0 K isn't a real one, which is more disordered and has many routes.", "lab_check": "This sort missed its lab check, of activation energies along wires' interfaces. Differences between liners or caps were off by 0.39 eV, or 128% of their measured size. Real liners and caps are often amorphous, and ours are crystals.", "clean_interface": {"method": "r²SCAN", "surface_cells_of_wire_and_partner": [4, 3], "angle_between_their_shortest_lattice_vectors_deg": 30.0, "wire_strain_percent": 0, "partner_principal_strains_percent": [-2.4, -2.4], "wire_thickness_A": 14.7, "partner_thickness_A": 9.6, "wire_atoms_in_a_full_layer": 12, "wire_atoms_added_at_the_interface": 0, "wires_outer_layers": [{"atoms": 12, "spacing_from_the_partners_first_layer_A": 2.27}], "pairs_across_the_interface": {"Cu-N": {"shortest_A": 3.52}, "Cu-Ti": {"shortest_A": 2.5, "within_3.5_A": {"pairs_per_nm2": 54.2, "mean_A": 2.87}}}, "work_of_separation_J_m2": 3.65, "work_of_parting_one_layer_within_the_wire_J_m2": 3.0, "found_by": "learned potentials' searches over translations and the number of the wire's atoms, with the lowest forms relaxed in r²SCAN. The orientation and termination were chosen, and the interface was kept sharp."}, "in_the_perfect_crystal": [{"defect": "Al on a site", "searched": {"PET-MAD": {"starts": 5, "forms": 1}, "r²SCAN": {"forms": 1}}, "forms": [{"form": "A", "Al": {"neighbours_A": {"Cu": [2.54, 2.54, 2.54, 2.54, 2.54, 2.54, 2.54, 2.55, 2.55, 2.55, 2.55, 2.55]}, "next_atom_beyond_those_A": 3.58, "Voronoi_volume_A3": 11.7, "from_the_nearest_Cu_site_A": 0.0, "Bader_charge_e": 1.75}, "over_the_lowest_form_eV": {"r²SCAN": 0.0}}], "lowest_form_over_the_lowest_state_of_Al_here_eV": {"r²SCAN": 0.0, "PBEsol": 0.0, "RPBE": 0.0}}, {"defect": "Al in place of Cu, with one Cu vacancy", "searched": {"PET-MAD": {"starts": 20, "forms": 8, "paths": 22}, "r²SCAN": {"forms": 8, "paths": 2, "further_tops_looked_at": 5}}, "forms": [{"form": "A", "Al": {"neighbours_A": {"Cu": [2.51, 2.51, 2.51, 2.51, 2.53, 2.53, 2.57, 2.57, 2.57, 2.57, 2.6]}, "next_atom_beyond_those_A": 3.5, "Voronoi_volume_A3": 12.6, "from_the_nearest_Cu_site_A": 0.07, "Bader_charge_e": 1.7}, "emptiest_Cu_site_before_it_was_emptied": {"neighbours_A": {"Cu": [2.53, 2.53, 2.53, 2.53, 2.53, 2.53, 2.53, 2.53, 2.53, 2.53, 2.53, 2.53]}, "next_atom_beyond_those_A": 3.58, "Voronoi_volume_A3": 11.4}, "nearest_atom_to_that_site_now_A": 2.46, "Al_to_that_A": 2.46, "over_the_lowest_form_eV": {"r²SCAN": 0.0}}, {"form": "B", "Al": {"neighbours_A": {"Cu": [2.54, 2.54, 2.54, 2.54, 2.54, 2.54, 2.54, 2.54, 2.55, 2.55, 2.55, 2.55]}, "next_atom_beyond_those_A": 3.58, "Voronoi_volume_A3": 11.6, "from_the_nearest_Cu_site_A": 0.02, "Bader_charge_e": 1.77}, "emptiest_Cu_site_before_it_was_emptied": {"neighbours_A": {"Cu": [2.53, 2.53, 2.53, 2.53, 2.53, 2.53, 2.53, 2.53, 2.53, 2.53, 2.53, 2.53]}, "next_atom_beyond_those_A": 3.58, "Voronoi_volume_A3": 11.4}, "nearest_atom_to_that_site_now_A": 2.49, "Al_to_that_A": 3.56, "over_the_lowest_form_eV": {"r²SCAN": 0.02}}], "lowest_form_over_the_lowest_state_of_Al_here_eV": {"r²SCAN": 1.13, "PBEsol": 1.2, "RPBE": 0.99}, "main_hops": [{"hop": 1, "between_forms": ["A", "A"], "atoms_that_move_A": [["Al", 2.38]], "Al_at_the_top": {"neighbours_A": {"Cu": [2.35, 2.35, 2.35, 2.35, 2.73, 2.73, 2.73, 2.73]}, "next_atom_beyond_those_A": 3.31, "Voronoi_volume_A3": 14.5, "Bader_charge_e": 1.72}, "top_over_its_two_ends_eV": {"r²SCAN": [0.68, 0.68]}, "top_over_the_lowest_form_eV": {"r²SCAN": 0.68}}, {"hop": 2, "between_forms": ["A", "B"], "atoms_that_move_A": [["Cu", 2.46]], "Cu_at_the_top": {"neighbours_A": {"Cu": [2.33, 2.34, 2.35, 2.35, 2.7, 2.72, 2.74], "Al": [2.7]}, "next_atom_beyond_those_A": 3.29, "Voronoi_volume_A3": 14.4, "Bader_charge_e": 0.02}, "top_over_its_two_ends_eV": {"r²SCAN": [0.76, 0.74]}, "top_over_the_lowest_form_eV": {"r²SCAN": 0.76}}], "lowest_route_in_any_direction": {"hops_in_a_repeat": 7, "repeat_A": 2.53, "highest_hop": 2, "migration_barrier_eV": {"r²SCAN": 0.76, "PBEsol": 0.78, "RPBE": 0.65}}}, {"defect": "Al as an interstitial, or on a site beside an interstitial Cu atom", "not_calculated": "The learned potential put this defect's forms, and any routes that it found, over 1 eV above another's."}], "at_the_interface": [{"defect": "Al on a site", "searched": {"PET-MAD": {"starts": 20, "forms": 4}, "r²SCAN": {"forms": 3}}, "forms": [{"form": "A", "Al": {"height_A": -1.14, "neighbours_A": {"Cu": [2.41, 2.41, 2.41, 2.57, 2.57, 2.57, 2.66, 2.66, 2.67], "Ti": [2.82, 2.82, 2.82]}, "next_atom_beyond_those_A": 3.59, "Voronoi_volume_A3": 12.5, "from_the_nearest_Cu_site_A": 0.07, "Bader_charge_e": 1.15}, "over_the_lowest_form_eV": {"r²SCAN": 0.0}}], "lowest_form_over_the_lowest_state_of_Al_here_eV": {"r²SCAN": 0.0, "PBEsol": 0.0, "RPBE": 0.0}}, {"defect": "Al in place of Cu, with one Cu vacancy", "searched": {"PET-MAD": {"starts": 96, "forms": 72, "paths": 164}, "r²SCAN": {"forms": 12, "paths": 12, "further_tops_looked_at": 4}}, "forms": [{"form": "A", "Al": {"height_A": -1.11, "neighbours_A": {"Cu": [2.47, 2.47, 2.5, 2.55, 2.55, 2.55, 2.66, 2.81], "Ti": [2.73, 2.74, 3.08]}, "next_atom_beyond_those_A": 3.41, "Voronoi_volume_A3": 14.0, "from_the_nearest_Cu_site_A": 0.47, "Bader_charge_e": 1.0}, "emptiest_Cu_site_before_it_was_emptied": {"height_A": -1.16, "neighbours_A": {"Cu": [2.4, 2.49, 2.53, 2.53, 2.54, 2.54, 2.54, 2.59, 2.66], "Ti": [2.5]}, "next_atom_beyond_those_A": 3.12, "Voronoi_volume_A3": 12.5}, "nearest_atom_to_that_site_now_A": 1.94, "Al_to_that_A": 1.94, "over_the_lowest_form_eV": {"r²SCAN": 0.0}}, {"form": "B", "Al": {"height_A": -1.13, "neighbours_A": {"Cu": [2.47, 2.48, 2.51, 2.51, 2.53, 2.57, 2.68, 2.78], "Ti": [2.65, 2.83]}, "next_atom_beyond_those_A": 3.28, "Voronoi_volume_A3": 14.0, "from_the_nearest_Cu_site_A": 0.51, "Bader_charge_e": 1.04}, "emptiest_Cu_site_before_it_was_emptied": {"height_A": -1.16, "neighbours_A": {"Cu": [2.4, 2.49, 2.53, 2.53, 2.54, 2.54, 2.54, 2.59, 2.66], "Ti": [2.5]}, "next_atom_beyond_those_A": 3.12, "Voronoi_volume_A3": 12.5}, "nearest_atom_to_that_site_now_A": 1.94, "Al_to_that_A": 2.25, "over_the_lowest_form_eV": {"r²SCAN": 0.07}}, {"form": "C", "Al": {"height_A": -1.13, "neighbours_A": {"Cu": [2.47, 2.47, 2.52, 2.54, 2.55, 2.58, 2.61, 2.76], "Ti": [2.65, 2.84]}, "next_atom_beyond_those_A": 3.24, "Voronoi_volume_A3": 13.9, "from_the_nearest_Cu_site_A": 0.46, "Bader_charge_e": 1.04}, "emptiest_Cu_site_before_it_was_emptied": {"height_A": -1.16, "neighbours_A": {"Cu": [2.4, 2.49, 2.53, 2.53, 2.54, 2.54, 2.54, 2.59, 2.66], "Ti": [2.5]}, "next_atom_beyond_those_A": 3.12, "Voronoi_volume_A3": 12.5}, "nearest_atom_to_that_site_now_A": 1.97, "Al_to_that_A": 2.3, "over_the_lowest_form_eV": {"r²SCAN": 0.09}}, {"form": "D", "Al": {"height_A": -1.17, "neighbours_A": {"Cu": [2.43, 2.48, 2.5, 2.52, 2.53, 2.58, 2.58, 2.67], "Ti": [2.66, 2.88, 3.11]}, "next_atom_beyond_those_A": 3.43, "Voronoi_volume_A3": 13.5, "from_the_nearest_Cu_site_A": 0.38, "Bader_charge_e": 1.11}, "emptiest_Cu_site_before_it_was_emptied": {"height_A": -1.16, "neighbours_A": {"Cu": [2.4, 2.49, 2.53, 2.53, 2.54, 2.54, 2.54, 2.59, 2.66], "Ti": [2.5]}, "next_atom_beyond_those_A": 3.12, "Voronoi_volume_A3": 12.5}, "nearest_atom_to_that_site_now_A": 1.94, "Al_to_that_A": 2.77, "over_the_lowest_form_eV": {"r²SCAN": 0.17}}, {"form": "E", "Al": {"height_A": -1.16, "neighbours_A": {"Cu": [2.45, 2.46, 2.51, 2.56, 2.57, 2.59, 2.6, 2.65, 2.65], "Ti": [2.67, 2.88]}, "next_atom_beyond_those_A": 3.17, "Voronoi_volume_A3": 12.9, "from_the_nearest_Cu_site_A": 0.39, "Bader_charge_e": 1.15}, "emptiest_Cu_site_before_it_was_emptied": {"height_A": -1.16, "neighbours_A": {"Cu": [2.4, 2.49, 2.53, 2.53, 2.54, 2.54, 2.54, 2.59, 2.66], "Ti": [2.5]}, "next_atom_beyond_those_A": 3.12, "Voronoi_volume_A3": 12.5}, "nearest_atom_to_that_site_now_A": 1.92, "Al_to_that_A": 3.81, "over_the_lowest_form_eV": {"r²SCAN": 0.22}}, {"form": "F", "Al": {"height_A": -1.13, "neighbours_A": {"Cu": [2.44, 2.44, 2.44, 2.56, 2.56, 2.56, 2.74, 2.75, 2.75], "Ti": [2.83, 2.83, 2.83]}, "next_atom_beyond_those_A": 3.62, "Voronoi_volume_A3": 12.9, "from_the_nearest_Cu_site_A": 1.47, "Bader_charge_e": 1.14}, "emptiest_Cu_site_before_it_was_emptied": {"height_A": -1.16, "neighbours_A": {"Cu": [2.4, 2.49, 2.53, 2.53, 2.54, 2.54, 2.54, 2.59, 2.66], "Ti": [2.5]}, "next_atom_beyond_those_A": 3.12, "Voronoi_volume_A3": 12.5}, "nearest_atom_to_that_site_now_A": 1.47, "Al_to_that_A": 1.47, "host_atoms_well_off_their_sites": 7, "over_the_lowest_form_eV": {"r²SCAN": 0.29}}], "lowest_form_over_the_lowest_state_of_Al_here_eV": {"r²SCAN": 0.82, "PBEsol": 0.92, "RPBE": 0.8}, "main_hops": [{"hop": 1, "between_forms": ["F", "E"], "atoms_that_move_A": [["Cu", 1.32], ["Cu", 1.27], ["Al", 1.2], ["Cu", 1.16], ["Cu", 1.08], ["Cu", 0.85]], "Al_at_the_top": {"height_A": -1.13, "neighbours_A": {"Cu": [2.43, 2.45, 2.45, 2.49, 2.51, 2.57, 2.93, 2.94, 2.98], "Ti": [2.67, 2.85]}, "next_atom_beyond_those_A": 3.13, "Voronoi_volume_A3": 13.7, "Bader_charge_e": 1.11}, "top_over_its_two_ends_eV": {"r²SCAN": [0.34, 0.41]}, "top_over_the_lowest_form_eV": {"r²SCAN": 0.63}}, {"hop": 2, "between_forms": ["one that isn't listed", "one that isn't listed"], "atoms_that_move_A": [["Cu", 2.45]], "Cu_at_the_top": {"height_A": -2.1, "neighbours_A": {"Cu": [2.33, 2.37, 2.39, 2.4, 2.63, 2.74, 2.76], "Al": [2.71]}, "next_atom_beyond_those_A": 3.19, "Voronoi_volume_A3": 14.4, "Bader_charge_e": -0.03}, "top_over_the_lowest_form_eV": {"r²SCAN": 0.7}}, {"hop": 3, "between_forms": ["one that isn't listed", "one that isn't listed"], "atoms_that_move_A": [["Cu", 1.66]], "Cu_at_the_top": {"height_A": -1.04, "neighbours_A": {"Cu": [2.37, 2.41, 2.41, 2.66], "Ti": [2.64, 2.77, 2.8], "Al": [2.86]}, "next_atom_beyond_those_A": 3.0, "Voronoi_volume_A3": 14.9, "Bader_charge_e": -0.4}, "top_over_the_lowest_form_eV": {"r²SCAN": 0.72}}, {"hop": 4, "between_forms": ["D", "one that isn't listed"], "atoms_that_move_A": [["Cu", 1.7]], "Cu_at_the_top": {"height_A": -1.03, "neighbours_A": {"Cu": [2.36, 2.41, 2.42, 2.65, 2.97], "Ti": [2.64, 2.71, 2.81]}, "next_atom_beyond_those_A": 3.03, "Voronoi_volume_A3": 15.0}}, {"hop": 5, "between_forms": ["D", "E"], "atoms_that_move_A": [["Cu", 2.61]], "Cu_at_the_top": {"height_A": -1.07, "neighbours_A": {"Cu": [2.33, 2.35, 2.37, 2.73, 2.81], "Ti": [2.56, 2.66]}, "next_atom_beyond_those_A": 3.2, "Voronoi_volume_A3": 15.2, "Bader_charge_e": -0.39}, "top_over_its_two_ends_eV": {"r²SCAN": [0.6, 0.55]}}], "lowest_route_along_[-101]": {"highest_hop": 5}, "lowest_route_along_[1-21]": {"highest_hop": 5}}, {"defect": "Al as an interstitial, or on a site beside an interstitial Cu atom", "no_result": "No form of it was relaxed at the interface in an otherwise unchanged host."}], "result": {"in the perfect crystal": {"carried_in_r²SCAN_by": "Al in place of Cu, with one Cu vacancy", "activation_energy_eV": {"r²SCAN": 1.88, "PBEsol": 1.98, "RPBE": 1.64}}, "along [-101]": {"carried_in_r²SCAN_by": "Al in place of Cu, with one Cu vacancy", "activation_energy_eV": {"r²SCAN": 1.59, "PBEsol": 1.67, "RPBE": 1.42}}, "along [1-21]": {"carried_in_r²SCAN_by": "Al in place of Cu, with one Cu vacancy", "activation_energy_eV": {"r²SCAN": 1.59, "PBEsol": 1.67, "RPBE": 1.42}}, "segregation_energy_eV_negative_if_bound": {"r²SCAN": -0.16, "PBEsol": -0.12, "RPBE": -0.15}, "easiest_top_over_the_lowest_state_in_the_perfect_crystal_eV": {"r²SCAN": 1.44, "PBEsol": 1.55, "RPBE": 1.27}, "with_the_segregation_energy_counted": {"about": "That difference plus the segregation energy is the change in the activation energy of the flux of Al, while it's dilute and in equilibrium with the perfect crystal. A strongly bound one soon fills its sites, and then gains less."}, "log10_rates": {"about": "The common logarithm of (kT/h) exp(−E/kT), per second, with that activation energy as E. The prefactor is assumed, and entropies and correlation are left out, so it may be off by a few powers of ten.", "at_100_C": {"easiest direction": {"r²SCAN": -8.6, "PBEsol": -9.7, "RPBE": -6.3, "spread": 3.4}, "perfect crystal": {"r²SCAN": -12.5, "PBEsol": -13.9, "RPBE": -9.3, "spread": 4.6}}, "at_400_C": {"easiest direction": {"r²SCAN": 1.2, "PBEsol": 0.6, "RPBE": 2.5, "spread": 1.9}, "perfect crystal": {"r²SCAN": -0.9, "PBEsol": -1.7, "RPBE": 0.9, "spread": 2.6}}}}, "structures": {"of": "Al in place of Cu, with one Cu vacancy, at the interface, relaxed in r²SCAN", "cell_A": [[7.5849, 4.3791, 0.0], [-7.5849, 4.3791, 0.0], [0.0, 0.0, 24.2582]], "interface_at_z_A": 12.13, "symbols": "N N N Ti Ti Ti N N N Ti Ti Ti N N N Ti Ti Ti Cu Cu Cu Cu Cu Cu Cu Cu Cu Cu Cu Cu Ti Ti Ti N N N Ti Ti Ti N N N Ti Ti Ti Ti Ti Ti N N N Ti Ti Ti N N N Ti Ti Ti Ti Ti Ti N N N Ti Ti Ti N N N Ti Ti Ti Cu Cu Cu Cu Cu Cu Cu Cu Cu Cu Cu Cu Cu Cu Cu Cu Cu Cu Cu Cu Cu Cu Cu Cu Cu Cu Cu Cu Cu Cu Cu Cu Cu Cu Cu Cu Cu Cu Cu Cu Cu Cu Cu Cu Cu Cu Cu Cu Cu Cu Cu Cu Cu Cu Cu Cu Cu Cu Cu Cu Cu Cu Cu Cu Cu Cu Cu Cu Cu Cu Al", "lowest_form_A": [[-1.7, 2.94, 19.38], [0.83, 1.48, 19.42], [3.36, 0.02, 19.42], [2.54, 1.51, 20.56], [-2.52, 4.37, 20.56], [-0.04, 2.94, 20.56], [-4.22, 7.32, 19.38], [-1.7, 5.86, 19.42], [0.83, 4.4, 19.42], [0.01, 5.89, 20.56], [-5.05, 8.75, 20.56], [-2.57, 7.32, 20.56], [0.83, 7.32, 19.38], [3.36, 5.86, 19.42], [5.89, 4.4, 19.42], [5.06, 5.89, 20.56], [0.01, 8.75, 20.56], [2.49, 7.32, 20.56], [0.97, 2.94, 22.84], [2.03, 0.63, 22.84], [4.56, 0.86, 22.84], [-1.7, 2.94, 22.77], [-1.56, 7.32, 22.84], [-0.5, 5.01, 22.84], [2.03, 5.24, 22.84], [-4.22, 7.32, 22.77], [3.5, 7.32, 22.84], [4.56, 5.01, 22.84], [7.08, 5.24, 22.84], [0.83, 7.32, 22.77], [2.52, 1.52, 13.26], [-2.52, 4.38, 13.26], [-0.03, 2.98, 13.32], [-0.86, 1.49, 14.41], [1.65, 0.05, 14.39], [1.67, 2.96, 14.44], [3.36, 0.04, 15.64], [-1.7, 2.96, 15.66], [0.82, 1.49, 15.63], [-0.01, 0.03, 16.9], [-0.01, 2.95, 16.92], [2.51, 1.49, 16.91], [1.67, 2.94, 18.18], [-0.85, 1.48, 18.18], [1.68, 0.03, 18.18], [-0.02, 5.91, 13.26], [-5.05, 8.76, 13.26], [-2.56, 7.34, 13.26], [-3.38, 5.86, 14.41], [-0.86, 4.43, 14.43], [-0.86, 7.36, 14.4], [0.83, 4.42, 15.65], [-4.23, 7.33, 15.65], [-1.7, 5.87, 15.64], [-2.54, 4.41, 16.91], [-2.54, 7.33, 16.91], [-0.01, 5.88, 16.91], [-0.86, 7.32, 18.18], [-3.38, 5.86, 18.18], [-0.85, 4.41, 18.18], [5.03, 5.9, 13.31], [-0.02, 8.82, 13.1], [2.48, 7.35, 13.26], [1.67, 5.87, 14.4], [4.2, 4.42, 14.43], [4.18, 7.34, 14.44], [5.89, 4.42, 15.63], [0.82, 7.34, 15.62], [3.35, 5.88, 15.64], [2.52, 4.41, 16.92], [2.51, 7.33, 16.91], [5.04, 5.87, 16.91], [4.2, 7.32, 18.18], [1.68, 5.86, 18.18], [4.21, 4.41, 18.18], [2.15, 2.13, 0.66], [3.39, -0.03, 0.66], [0.84, -0.05, 0.66], [-0.39, 2.18, 0.66], [3.42, 1.38, 2.73], [2.15, 3.56, 2.73], [-0.37, 3.57, 2.73], [0.89, 1.37, 2.73], [-0.35, 0.6, 4.8], [-1.61, 2.79, 4.79], [0.92, 2.79, 4.8], [2.18, 0.6, 4.81], [0.95, -0.18, 6.89], [-0.32, 2.01, 6.86], [2.19, 2.02, 6.87], [3.48, -0.18, 6.86], [-0.27, 3.4, 8.92], [0.96, 1.22, 8.99], [3.45, 1.25, 8.91], [2.24, 3.44, 8.93], [1.11, 2.6, 11.06], [2.26, 0.36, 11.02], [-0.38, 6.51, 0.65], [0.86, 4.35, 0.66], [-1.69, 4.33, 0.66], [-2.92, 6.56, 0.66], [0.9, 5.76, 2.73], [-0.38, 7.94, 2.73], [-2.9, 7.95, 2.73], [-1.64, 5.75, 2.72], [-2.88, 4.98, 4.78], [-4.14, 7.17, 4.8], [-1.61, 7.16, 4.8], [-0.34, 4.98, 4.79], [-1.58, 4.2, 6.84], [-2.86, 6.38, 6.86], [-0.32, 6.4, 6.85], [0.95, 4.21, 6.86], [-2.81, 7.77, 8.94], [-1.54, 5.62, 8.9], [0.94, 5.64, 8.91], [-0.29, 7.83, 8.97], [-1.41, 6.98, 11.02], [-0.27, 4.73, 11.02], [-2.85, 4.98, 10.9], [-4.07, 7.09, 11.06], [4.68, 6.51, 0.65], [5.92, 4.34, 0.66], [3.36, 4.33, 0.66], [2.14, 6.56, 0.66], [5.95, 5.75, 2.73], [4.68, 7.94, 2.72], [2.15, 7.95, 2.73], [3.42, 5.75, 2.72], [2.18, 4.98, 4.79], [0.92, 7.17, 4.8], [3.45, 7.17, 4.79], [4.71, 4.97, 4.79], [3.48, 4.2, 6.86], [2.22, 6.39, 6.86], [4.74, 6.39, 6.84], [6.0, 4.19, 6.87], [2.25, 7.78, 8.94], [3.53, 5.61, 8.91], [6.02, 5.59, 8.92], [4.79, 7.81, 8.91], [3.68, 7.0, 11.03], [4.86, 4.73, 11.04], [2.23, 4.97, 10.91], [1.0, 7.06, 11.05], [-1.44, 2.55, 11.02]], "top_of_the_easiest_route_A": [[-1.7, 2.94, 19.38], [0.83, 1.48, 19.42], [3.36, 0.02, 19.42], [2.54, 1.51, 20.56], [-2.52, 4.37, 20.56], [-0.04, 2.94, 20.56], [-4.22, 7.32, 19.38], [-1.7, 5.86, 19.42], [0.83, 4.4, 19.42], [0.01, 5.89, 20.56], [-5.05, 8.75, 20.56], [-2.57, 7.32, 20.56], [0.83, 7.32, 19.38], [3.36, 5.86, 19.42], [5.89, 4.4, 19.42], [5.06, 5.89, 20.56], [0.01, 8.75, 20.56], [2.49, 7.32, 20.56], [0.97, 2.94, 22.84], [2.03, 0.63, 22.84], [4.56, 0.86, 22.84], [-1.7, 2.94, 22.77], [-1.56, 7.32, 22.84], [-0.5, 5.01, 22.84], [2.03, 5.24, 22.84], [-4.22, 7.32, 22.77], [3.5, 7.32, 22.84], [4.56, 5.01, 22.84], [7.08, 5.24, 22.84], [0.83, 7.32, 22.77], [2.51, 1.51, 13.26], [-2.55, 4.36, 13.27], [-0.05, 2.92, 13.3], [-0.87, 1.45, 14.41], [1.68, 0.02, 14.42], [1.65, 2.93, 14.44], [3.35, 0.01, 15.64], [-1.71, 2.92, 15.64], [0.82, 1.46, 15.64], [-0.02, 0.01, 16.91], [-0.02, 2.93, 16.91], [2.51, 1.47, 16.91], [1.67, 2.94, 18.18], [-0.85, 1.47, 18.18], [1.68, 0.02, 18.18], [-0.05, 5.9, 13.28], [-5.12, 8.75, 13.23], [-2.58, 7.31, 13.28], [-3.39, 5.84, 14.42], [-0.87, 4.4, 14.42], [-0.88, 7.32, 14.44], [0.82, 4.4, 15.64], [-4.24, 7.31, 15.64], [-1.71, 5.84, 15.65], [-2.54, 4.39, 16.91], [-2.55, 7.32, 16.91], [-0.02, 5.86, 16.92], [-0.86, 7.32, 18.18], [-3.38, 5.85, 18.19], [-0.85, 4.4, 18.19], [5.05, 5.85, 13.17], [0.0, 8.73, 13.26], [2.5, 7.31, 13.26], [1.66, 5.85, 14.4], [4.18, 4.4, 14.39], [4.2, 7.29, 14.41], [5.88, 4.4, 15.63], [0.83, 7.31, 15.65], [3.35, 5.84, 15.62], [2.51, 4.39, 16.91], [2.52, 7.31, 16.91], [5.04, 5.85, 16.91], [4.2, 7.32, 18.18], [1.68, 5.85, 18.18], [4.2, 4.4, 18.18], [2.17, 2.2, 0.65], [3.41, 0.04, 0.66], [0.85, 0.03, 0.66], [-0.38, 2.25, 0.66], [3.45, 1.51, 2.72], [2.18, 3.69, 2.73], [-0.34, 3.71, 2.72], [0.92, 1.51, 2.72], [-0.31, 0.79, 4.79], [-1.56, 3.0, 4.77], [0.96, 2.98, 4.78], [2.22, 0.8, 4.78], [1.0, 0.08, 6.84], [-0.27, 2.27, 6.84], [2.26, 2.27, 6.85], [3.53, 0.09, 6.85], [-0.22, 3.71, 8.89], [1.02, 1.54, 8.89], [3.54, 1.55, 8.94], [2.36, 3.78, 8.94], [2.19, 0.62, 10.96], [-0.32, 0.94, 10.99], [-1.5, 3.03, 11.06], [-0.36, 6.58, 0.66], [0.88, 4.42, 0.66], [-1.68, 4.41, 0.66], [-2.9, 6.63, 0.66], [0.93, 5.89, 2.72], [-0.35, 8.07, 2.73], [-2.87, 8.08, 2.74], [-1.61, 5.89, 2.72], [-2.83, 5.18, 4.8], [-4.09, 7.36, 4.8], [-1.57, 7.36, 4.82], [-0.3, 5.18, 4.79], [-1.52, 4.48, 6.84], [-2.79, 6.66, 6.9], [-0.25, 6.65, 6.87], [1.01, 4.45, 6.85], [-2.75, 8.15, 9.07], [-1.46, 5.97, 8.93], [1.06, 5.9, 8.94], [-0.2, 8.13, 8.96], [-1.34, 7.42, 11.07], [-0.17, 5.06, 10.96], [-2.67, 5.3, 10.97], [-4.01, 7.22, 11.09], [4.7, 6.58, 0.65], [5.94, 4.42, 0.66], [3.38, 4.41, 0.66], [2.15, 6.63, 0.65], [5.98, 5.89, 2.72], [4.71, 8.08, 2.73], [2.18, 8.08, 2.72], [3.45, 5.89, 2.72], [2.23, 5.17, 4.79], [0.96, 7.36, 4.78], [3.49, 7.37, 4.78], [4.76, 5.18, 4.8], [3.55, 4.46, 6.87], [2.26, 6.65, 6.82], [4.81, 6.67, 6.82], [6.06, 4.45, 6.9], [2.29, 8.08, 8.89], [3.57, 6.0, 8.84], [6.04, 5.95, 8.93], [4.85, 8.16, 8.9], [3.69, 7.51, 10.99], [3.58, 5.16, 11.06], [1.1, 7.2, 11.07], [1.18, 2.99, 10.95]]}, "run_times": ["search for forms and paths on the learned potential PET-MAD, 19 runs (107 to 148 atoms): 2 to 5,005 s each on 8 vCPUs (AMD EPYC, Intel Xeon).", "search for forms and paths on the learned potential PET-MAD, 3 runs (146 to 148 atoms): 2 to 2,223 s each on 16 vCPUs (AMD EPYC, Intel Xeon).", "r²SCAN relaxations of forms, paths and saddles in the DFT code, 58 runs (107 to 148 atoms): 120 to 9,495 s each on 8 vCPUs (AMD EPYC, Intel Xeon).", "r²SCAN single point, with a search for lower electronic states, in the DFT code, 7 runs (107 to 147 atoms): 37 to 55 s each on one H100.", "PBEsol stresses of the perfect crystal, for its lattice, in the DFT code (1 atoms): 4 s on 16 vCPUs (AMD EPYC).", "PBEsol single point, with a search for lower electronic states, in the DFT code, 9 runs (107 to 147 atoms): 21 to 39 s each on one H100.", "RPBE stresses of the perfect crystal, for its lattice, in the DFT code (1 atoms): 5 s on 16 vCPUs (AMD EPYC).", "RPBE single point, with a search for lower electronic states, in the DFT code, 9 runs (107 to 147 atoms): 24 to 34 s each on one H100.", "r²SCAN single point, with a search for lower electronic states, in the DFT code, 11 runs (146 atoms): 928 to 1,807 s each on 16 vCPUs (AMD EPYC, Intel Xeon, Intel Xeon 6975P-C).", "r²SCAN single point, with a search for lower electronic states, in the DFT code (147 atoms): 46 s on one H200.", "PBEsol single point, with a search for lower electronic states, in the DFT code (147 atoms): 26 s on one H200.", "RPBE single point, with a search for lower electronic states, in the DFT code (147 atoms): 28 s on one H200."]}